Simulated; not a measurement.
{"formula": "MnCrGeO6", "space_group": "P4_2nm", "property": "surface energy and band edges", "of": {"face": "(1 1 0)", "termination": "3 O, with Mn2Cr2Ge2O6 at 1.22 Å beneath it as cut"}, "method": {"name": "r²SCAN+U (U = 1.7 eV on Mn and 1 eV on Cr) on a slab", "program": "dft", "known_error": "Magnets with a gap are untested, and on ten faces of other crystals ionisation energies were on average 0.8 eV too low in r²SCAN and 0.4 eV off in HSE06, and up to 1.7 and 1.1 too low. No slab in those tests had a U."}, "notes": ["The slab was started in the crystal's magnetic order, and no other was tried at the face.", "The band edges are the crystal's own, and leave out the face's states in the gap.", "The moments are sizes, for each element's outermost atoms, however deep those lie. Each is within a sphere whose radius is about 0.4 of its atom's shortest bond, so a change in that bond at the face changes the value by that alone.", "The cut breaks 3.7 Cr–O (1.89 Å), 3.7 Ge–O (1.89 Å) and 3.7 Mn–O (1.89 Å) bonds per nm², for the two new faces together.", "The slab is bare and stoichiometric. A learned potential (PET-OMat) chose its cut and starting positions, from which r²SCAN+U relaxed it, with its middle held. A reconstruction may have been missed.", "The remaining notes are on the crystal's structure and ground state.", "In our tests on oxides, the gap in r²SCAN with a U missed measured ones by 0.5 eV on average, and was about as often too wide as too narrow.", "r²SCAN+U can choose the wrong magnetic order, or give one to a crystal that really has none."], "caution": "Some of these results are doubtful; see the notes after them.", "structure": {"cell": {"a": 4.397, "c": 8.702}, "sites": [["Mn", "2a", 0, 0, 0], ["Cr", "2a", 0, 0, 0.332], ["Ge", "2a", 0, 0, 0.6642], ["O", "4c", 0.1956, 0.1956, 0.8307], ["O", "4c", 0.1959, 0.1959, 0.5004], ["O", "4c", 0.1966, 0.1966, 0.1644]], "relaxed_in": "r²SCAN+U (U = 1.7 eV on Mn and 1 eV on Cr)", "starting_structure": "a calculated one from the Alexandria database", "slab": {"atoms": 216, "thickness_A": 18.7, "surface_cell": {"a": 6.22, "b": 17.4, "gamma": 90.0}}}, "values": {"surface_energy_J_per_m2": 1.01, "ionisation_energy_eV": 7.29, "electron_affinity_eV": 6.43, "gap_at_face_eV": 0.72, "filled_surface_states_above_valence_top_eV": 0.14, "tensile_surface_stress_averaged_over_directions_N_per_m": 1.4, "outer_atoms_move_out_from_slab_middle_A": {"O": {"least": -0.05, "greatest": 0.07}}, "moment_within_spheres_of_topmost_atoms_μB": {"Cr": {"least": 0.95, "greatest": 1.63}, "Mn": {"least": 2.48, "greatest": 3.32}}, "their_moment_within_spheres_in_the_crystal_μB": {"Cr": 1.73, "Mn": 2.59}}, "ground_state": {"method": "r²SCAN+U", "program": "dft", "energy_above_hull_meV_per_atom": 21, "magnetic_order": "antiferromagnetic"}, "notes_on_the_results": {"notes": ["HSE06 wasn't run on this slab, and so gives no band edges, but it gives the crystal a gap of 2.17 eV.", "In the slab's middle, the orbitals that have a U started from the crystal's own filling. Near its faces they went on from a thinner slab's, which had started from that too. The free atoms were slightly shaken. Some or all of the outer Cr and Mn ions ended in another filling than the crystal's. The outer ions' other fillings weren't searched, and one may lie lower."]}, "run_times": {"this_property": ["The learned potential PET-OMat, first guess at the structure, which DFT may not use (36 atoms): 14 s on 4 vCPUs (AMD EPYC).", "The learned potential PET-OMat, screening and relaxations of candidate slabs, 6 runs: from 6 s (at most 96 atoms) to 4.9 min (at most 200 atoms, 1 face) on 16 vCPUs, summing to 13 min.", "r²SCAN+U relaxation in a fixed cell, 8 runs (spin-polarised): from 2.8 min (36 atoms, 96 k-points, 5 steps) to 29 min (180 atoms, 9 k-points, cell with vacuum, 8 steps) on 16 vCPUs (Intel Xeon), summing to 1.9 h.", "r²SCAN+U relaxation in a fixed cell (216 atoms, 8 k-points, spin-polarised, cell with vacuum, 7 steps): 24 min on 32 vCPUs (Intel Xeon).", "r²SCAN+U single point, 12 runs (spin-polarised): from 45 s (36 atoms, 96 k-points) to 22 min (180 atoms, 12 k-points, cell with vacuum) on 16 vCPUs (Intel Xeon), summing to 96 min.", "r²SCAN+U single point with band energies, 4 runs (spin-polarised): from 21 s (36 atoms, 75 k-points, bands at 1 k-point) to 30 min (216 atoms, 10 k-points, bands at 17 k-points, cell with vacuum) on 16 vCPUs (Intel Xeon), summing to 86 min.", "r²SCAN+U single point with band energies (36 atoms, 32 k-points, bands at 1 k-point, spin-polarised): 35 s on 4 vCPUs (Intel Xeon).", "HSE06 single point with band energies (36 atoms, 32 k-points, bands at 4 k-points, spin-polarised): 1.8 min on 16 vCPUs (Intel Xeon).", "HSE06 single point, unfinished, 2 runs (108 atoms, 4 k-points, spin-polarised, cell with vacuum): 20 h each on 32 vCPUs (Intel Xeon).", "Together these used 1375 vCPU-hours.", "These runs were for 3 cuts of its faces together."]}}